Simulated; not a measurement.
{"formula": "CaYRh2", "space_group": "P4/mmm", "property": "Bader charges", "method": {"name": "r²SCAN, with Bader's analysis of the density", "program": "our DFT code", "known_error": "In our tests on over 100 crystals, our DFT code's and VASP's mean charges of an element differed by 0.01 e in the median, and by about 0.3 e at most, in perchlorates, where our DFT code's match a calculation with all the electrons."}, "notes": ["A Bader charge is not an oxidation state: in a salt it's usually smaller, and in an alloy it also counts how the atoms share the space.", "Our own script averages the atoms' charges, and gives any maximum of the density on a bond between two like atoms of a non-metal or metalloid to those atoms.", "Electrons between the atoms, as in an electride, count as an atom's unless the density has a maximum there."], "caution": "The crystal's structure or ground state is in some doubt; see the notes after the results.", "structure": {"cell": {"a": 4.794, "c": 3.411}, "sites": [["Ca", "1a", 0, 0, 0], ["Y", "1c", 0.5, 0.5, 0], ["Rh", "2e", 0, 0.5, 0.5]], "relaxed_in": "r²SCAN", "starting_structure": "a calculated one from the Alexandria database"}, "values": {"mean_charges_e": {"Ca": 1.27, "Y": 1.59, "Rh": -1.43}, "mean_basin_volumes_Å3": {"Ca": 12.2, "Y": 14.8, "Rh": 25.7}}, "ground_state": {"method": "r²SCAN", "program": "our DFT code", "energy_above_hull_meV_per_atom": 40, "magnetic_order": "none"}, "notes_on_the_results": {"notes": ["The remaining notes are on the crystal's structure and ground state.", "Another structure of this formula, one from Alexandria in space group P4/mmm too but with its atoms arranged differently, lies 21 meV per atom below the crystal."]}, "run_times": {"this_property": ["Our DFT code, r²SCAN single point with Bader charges (4 atoms, 2,548 k-points): 29 s on 4 vCPUs (Intel Xeon)."]}}